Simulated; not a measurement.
{"formula": "AgInAlSe4", "space_group": "I-4", "property": "orbital make-up of the electronic states", "method": {"name": "r²SCAN+rVV10, with Löwdin's projections of the states", "program": "our DFT code", "known_error": "In our tests on 61 crystals, our DFT code and VASP agreed within 0.05 eV on a centre and 1 point on a share nine times in ten, but another choice of orbitals often changes a share by 10 to 60% of itself, and typically moves a centre by 0.1 eV, or by 0.3 for an early metal's d and 0.7 for a metal's p."}, "notes": ["Our DFT code projects the states on free atoms' orbitals, made orthogonal by Löwdin's method, and our own script averages over energy, so counts and shares are approximate.", "A shell's centre is the mean energy of the middle 80% of its filled states, over all its element's atoms, and its marks are the means around their 10% and 90% points. Its count includes its share of the bonds, so a formally empty shell has one too.", "Energies are from the Fermi level, and states are counted down to −12 eV, or −17 for In 5s, In 5p, Al 3p and Se 4p. A shell may have gaps between its marks, so its centre is a mean and needn't be a level. Weight in a distant band can pull a mark far out, and the centre too.", "Densities of states are of both spins, and are converged to about 5%, except beside narrow peaks and in dips. Those at the Fermi level are averaged over about 0.1 eV, so beside a steep edge they take in its tail.", "The rest of the states lies in shells that aren't named, such as most elements' outer s, or in no orbital, as between the atoms. Most metals' empty p shells aren't projected on, so their neighbours' counts and shares take in part of that weight.", "These states are calculated without spin–orbit coupling, which would split In 5p and Se 4p."], "caution": "The crystal's structure or ground state is in some doubt; see the notes after the results.", "structure": {"cell": {"a": 5.693, "c": 11.279}, "sites": [["Ag", "2a", 0, 0, 0], ["In", "2b", 0, 0, 0.5], ["Al", "2c", 0, 0.5, 0.25], ["Se", "8g", 0.2398, 0.2585, 0.8551]], "relaxed_in": "r²SCAN+rVV10", "starting_structure": "a calculated one from the Alexandria database"}, "values": {"filled_shells": {"Ag 4d": {"electrons_per_atom": 9.7, "centre_eV": -3.42, "lower_mark_eV": -4.2, "upper_mark_eV": -1.4}, "In 5s": {"electrons_per_atom": 1.0, "centre_eV": -5.77, "lower_mark_eV": -12.1, "upper_mark_eV": -2.9}, "In 5p": {"electrons_per_atom": 1.6, "centre_eV": null, "lower_mark_eV": null, "upper_mark_eV": -1.1}, "Al 3p": {"electrons_per_atom": 1.7, "centre_eV": null, "lower_mark_eV": null, "upper_mark_eV": -1.5}, "Se 4p": {"electrons_per_atom": 4.5, "centre_eV": -2.28, "lower_mark_eV": -4.8, "upper_mark_eV": -0.4}}, "states_at_the_fermi_level_per_eV_per_atom": 0.89, "mean_states_per_eV_per_atom_in_ranges_from_the_fermi_level": {"−1.5 to 0 eV": 0.8, "−0.3 to 0 eV": 0.97, "0 to 0.3 eV": 0.46, "0 to 1.5 eV": 0.095}, "shares_at_the_fermi_level_percent": {"Se 4p": 81, "Ag 4d": 13, "In 5p": 2, "Al 3p": 1, "the rest": 4}, "states_at_the_fermi_level_per_eV_per_atom_of_its_element": {"Ag 4d": 0.8, "In 5s": 0.01, "In 5p": 0.1, "Al 3p": 0.045, "Se 4p": 1.27}}, "ground_state": {"method": "r²SCAN+rVV10", "program": "our DFT code", "energy_above_hull_meV_per_atom": 104, "magnetic_order": "ferromagnetic", "kind_of_order_is_decided_in_this_method": false}, "notes_on_the_results": {"notes": ["Part of In 5p lies far down, among the s bands, which pull its lower mark down to −12.6 eV, and can pull its centre too, which comes out at −4.92 eV, so neither is given as a value.", "Part of Al 3p lies far down, among the s bands, which pull its lower mark down to −12.7 eV, and can pull its centre too, which comes out at −5.65 eV, so neither is given as a value.", "Within 1.5 eV of the Fermi level the density of states, per eV and atom and averaged over about 0.1 eV, is highest (1.02) at −0.10 eV. It stays above half of that from −0.93 to +0.13 eV. Within 1.5 eV of the Fermi level it is lowest (0.000) at +1.25 eV.", "The remaining notes are on the crystal's structure and ground state.", "The magnetic order is undecided, since no order with opposed spins was tried. DFT often gives a metal weak moments that the real one lacks, so this one's may not be real."]}, "run_times": {"this_property": ["Our DFT code, r²SCAN+rVV10 single point with density of states, 2 runs (7 atoms, 13×13×13 k-mesh for the density of states, spin-polarised): 60 s (7×7×7 k-mesh) and 2.4 min (11×11×11 k-mesh) on 16 vCPUs (AMD EPYC)."]}}